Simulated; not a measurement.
{"material": "amorphous Sn₃₈Zn₃₄Ga₂₈ oxide", "nominal_atomic_percent": {"Ga": 11.11, "O": 60.32, "Sn": 15.08, "Zn": 13.49}, "how_its_cells_were_made": "The learned potential PET-MAD-S 1.6 cooled 6 melts of about 100 atoms (starting temperature 3300 to 3800 K) at 72 to 83 K/ps, with its pressure corrected to DFT's, to 45% of their starting temperature, and then to 300 K in a few ps. VASP, in r²SCAN+rVV10 without spin, then relaxed each glass's atoms and volume at 0 K. Springs kept the hot anions from pairing. So fast a quench leaves more disorder than a real glass has, and the composition may really crystallise or unmix.", "cell": "Number 4 of 6. One cell's values scatter about the glass's.", "atoms_in_the_cell": {"Ga": 10, "O": 59, "Sn": 15, "Zn": 14}, "structure": {"method": "A learned potential's quench, last relaxed in r²SCAN+rVV10 by our DFT code.", "cubic_cell_side_angstrom": 10.56, "positions_angstrom": {"Ga": [[1.91, 3.45, 10.47], [2.54, 2.77, 2.57], [8.25, 0.23, 1.54], [3.01, 4.36, 5.75], [6.16, 10.14, 3.78], [4.35, 8.79, 7.52], [9.67, 5.29, 0.29], [8.57, 10.21, 6.08], [9.73, 5.44, 3.62], [8.57, 6.44, 7.87]], "O": [[1.82, 3.2, 6.55], [2.23, 7.49, 7.39], [1.81, 8.49, 4.57], [8.86, 3.81, 3.7], [4.12, 8.73, 5.72], [4.12, 4.89, 7.19], [5.73, 4.17, 2.52], [4.2, 1.8, 2.26], [5.57, 9.53, 10.35], [7.19, 9.39, 5.07], [4.46, 7.45, 8.76], [3.45, 3.32, 4.27], [6.39, 0.08, 2.01], [0.78, 9.84, 9.92], [6.24, 3.62, 5.46], [2.65, 4.23, 1.42], [0.88, 2.94, 3.45], [0.71, 1.6, 8.29], [1.67, 1.87, 1.06], [10.56, 3.62, 0.08], [10.32, 5.85, 5.24], [9.84, 0.69, 4.93], [10.19, 7.3, 7.7], [3.15, 2.41, 9.47], [4.46, 2.08, 7.24], [5.69, 6.72, 1.13], [4.9, 0.74, 4.76], [0.62, 8.65, 2.03], [2.45, 5.97, 5.13], [5.41, 6.37, 4.47], [8.56, 9.33, 2.75], [5.94, 9.74, 7.6], [7.34, 7.33, 8.97], [9.79, 8.66, 5.28], [6.55, 4.28, 8.69], [10.12, 0.58, 2.04], [8.45, 10.12, 10.39], [9.8, 3.14, 6.25], [1.57, 4.57, 8.87], [3.29, 9.96, 0.8], [1.98, 7.21, 10.19], [0.03, 5.61, 2.01], [9.21, 4.94, 8.8], [7.93, 4.68, 0.67], [7.62, 1.25, 6.44], [1.77, 0.25, 3.3], [9.54, 7.1, 0.06], [2.07, 0.68, 5.89], [5.8, 2.11, 10.09], [8.79, 9.75, 7.84], [7.12, 1.81, 3.72], [3.28, 6.91, 2.31], [4.21, 5.04, 9.89], [8.89, 2.19, 8.81], [4.55, 9.1, 3.27], [8.26, 2.09, 1.1], [7.6, 6.28, 6.35], [3.23, 10.11, 8.25], [8.27, 6.62, 3.23]], "Sn": [[8.06, 2.78, 5.26], [2.62, 1.37, 7.75], [7.18, 9.3, 9.09], [10.42, 3.45, 8.23], [5.29, 2.67, 3.85], [0.79, 7.33, 6.01], [4.95, 0.67, 0.71], [1.33, 10.45, 1.22], [7.65, 3.13, 9.97], [3.17, 10.15, 4.57], [3.67, 7.28, 4.24], [0.71, 2.11, 5.23], [10.42, 9.69, 3.64], [4.76, 3.44, 8.71], [2.9, 6.13, 8.69]], "Zn": [[5.91, 5.44, 6.15], [0.17, 8.0, 9.42], [9.81, 0.38, 9.06], [6.46, 6.04, 2.82], [5.94, 6.29, 9.78], [7.97, 7.57, 4.94], [5.79, 0.83, 6.64], [1.48, 6.85, 1.6], [9.02, 7.79, 1.71], [2.69, 8.99, 9.68], [10.27, 2.54, 1.78], [4.61, 8.32, 1.36], [4.27, 5.27, 1.42], [7.57, 3.5, 2.27]]}}, "density": {"method": "The volume that VASP's r²SCAN+rVV10 gave after the learned potential's quench.", "known_error": "It was 4% from the measured density (root mean square) in 45 oxide glasses and dense films.", "g_per_cm3": 6.12}, "thermal_conductivity": {"method": "Calculated by the harmonic theory of Allen and Feldman, in r²SCAN+rVV10 without spin, by our plane-wave PAW DFT code. That relaxed the cell's atoms again at its volume, to 0.003 eV/Å, and found its force constants by perturbation theory, at 500 eV and Γ. They were interpolated to 4×4×4 wavevectors, with the long-ranged forces of the Born charges. A mode's diffusivity sums its couplings to the others by the heat flux, and we gave that sum's delta function a Gaussian's standard deviation of 1.1 meV, which is four spacings of the lower half of the modes. The modes have Bose–Einstein statistics, and the structure is frozen at every temperature. Anharmonicity, the long free paths of sound waves, any electrons' heat and a film's interfaces are left out.", "known_error": "It usually reads low, and it failed its check on films. For about 55 bulk oxide glasses at room temperature, it gave a median 0.8 of the measured value, and 0.65 to 1.1 for eight in ten. About a quarter of those were measured as diffusivities, which we multiplied by our own heat capacities. For 19 oxide and nitride films the median was 0.8 too, but that range was 0.5 to 1.6, and it predicted the changes between one laboratory's films no better than assuming none. In–Zn and In–Ga–Zn oxides read 0.45 to 0.75, and no oxide of Hf or Zr could be checked. Other temperatures are nearly unchecked, and the cold values can be much lower still, as Si₃N₄'s was at 100 K.", "at_300_k_w_per_m_k": 0.842, "along_x_y_and_z_at_300_k_w_per_m_k": [0.95, 0.791, 0.787], "by_temperature_w_per_m_k": {"100 K": 0.473, "150 K": 0.623, "200 K": 0.724, "250 K": 0.794, "300 K": 0.842, "400 K": 0.902, "500 K": 0.935, "600 K": 0.954}}, "dielectric_response": {"method": "Perturbation theory in r²SCAN+rVV10 by our DFT code, on a shifted 2×2×2 mesh, with the ions' part from the harmonic modes at Γ. One soft mode can dominate that part in a cell.", "known_error": "These weren't themselves checked against measurements. In 356 oxide cells both constants were a median 2% above those of a method in VASP, whose static constant erred by about 25% against measured oxides. That one was 1.6 to 1.8 times too high for five of nine films with much La or Zr, and only 0.4 to 0.6 of the four highest measured constants, those of Nb₂O₅, SrTa₂O₆, LaLuO₃ and a bismuth borate.", "electronic_dielectric_constant": 4.16, "static_dielectric_constant": 14.2, "mean_born_charges_e": {"Ga": 3.04, "O": -2.06, "Sn": 3.99, "Zn": 2.22}}, "run_times": ["r²SCAN+rVV10 relaxation, perturbation theory with a field and Allen–Feldman sums in our DFT code (98 atoms): 645 s on 16 vCPUs (AMD EPYC)."]}